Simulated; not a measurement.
{"formula": "Ca4PtGa3", "space_group": "Pmm2", "property": "Bader charges", "method": {"name": "r²SCAN, with Bader's analysis of the density", "program": "our DFT code", "known_error": "In our tests on over 100 crystals, our DFT code's and VASP's mean charges of an element differed by 0.01 e in the median, and by about 0.3 e at most, in perchlorates, where our DFT code's match a calculation with all the electrons."}, "notes": ["Sites are numbered by element in the order of the structure's list, and are given only where an element's atoms differ by 0.05 e or more.", "A Bader charge is not an oxidation state: in a salt it's usually smaller, and in an alloy it also counts how the atoms share the space.", "Our own script averages the atoms' charges, and gives any maximum of the density on a bond between two like atoms of a non-metal or metalloid to those atoms.", "Electrons between the atoms, as in an electride, count as an atom's unless the density has a maximum there.", "The values leave out spin–orbit coupling."], "structure": {"cell": {"a": 4.233, "b": 4.323, "c": 11.084}, "sites": [["Ca", "1a", 0, 0, 0], ["Ca", "1b", 0, 0.5, 0.2962], ["Ca", "1c", 0.5, 0, 0.5157], ["Ca", "1d", 0.5, 0.5, 0.7954], ["Pt", "1a", 0, 0, 0.7099], ["Ga", "1b", 0, 0.5, 0.5946], ["Ga", "1c", 0.5, 0, 0.22], ["Ga", "1d", 0.5, 0.5, 0.0835]], "relaxed_in": "r²SCAN", "starting_structure": "a calculated one from the Alexandria database"}, "values": {"mean_charges_e": {"Ca": 1.35, "Pt": -1.9, "Ga": -1.16}, "charges_of_unlike_sites_e": {"Ga1": -0.78, "Ga2": -1.35, "Ga3": -1.36}, "mean_basin_volumes_Å3": {"Ca": 15.8, "Pt": 37.6, "Ga": 34.1}}, "ground_state": {"method": "r²SCAN", "program": "our DFT code", "energy_above_hull_meV_per_atom": 27, "magnetic_order": "none"}, "run_times": {"this_property": ["Our DFT code, r²SCAN single point with Bader charges (8 atoms, 432 k-points): 43 s on 4 vCPUs (AMD EPYC)."]}}